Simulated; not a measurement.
{"formula": "BP", "space_group": "F-43m", "property": "the elastic constants, and the bulk, shear and Young's moduli", "method": {"name": "small strains, starting from the crystal as relaxed in vdW-DF-cx", "program": "VASP 6.6.1", "run_in": "vdW-DF-cx", "as_run": ["VASP strained the relaxed crystal, in vdW-DF-cx."], "in_general": "The cell is strained slightly along each independent direction, its atoms are relaxed, and the elastic constants are read from the stresses, in the ground state's own method and magnetic order. The moduli are Hill's means for a dense polycrystal at 0 K. They say how a perfect crystal gives at first, and nothing of when it yields or breaks. Our DFT code, VASP or ABINIT gives the forces and stresses, and our own scripts fit the constants to them. Outside our DFT code they also relax the atoms, and they correct VASP's stress for its cutoff."}, "notes": ["VASP strained the relaxed crystal, in vdW-DF-cx."], "structure": {"cell": {"a": 4.539}, "sites": [["B", "4a", 0, 0, 0], ["P", "4c", 0.25, 0.25, 0.25]], "relaxed_in": "vdW-DF-cx", "starting_structure": "a measured one from the Crystallography Open Database"}, "values": {"bulk_modulus_in_GPa": 165, "shear_modulus_in_GPa": 161, "Young's_modulus_in_GPa": 364}, "notes_on_the_results": {"notes": ["Elastic constants in GPa (atoms relaxed under strains of about 1%): C₁₁ = 339, C₁₂ = 77.7, C₄₄ = 185.", "A polycrystal, by Hill's mean: bulk modulus 165 GPa, shear modulus 161 GPa, Young's modulus 364 GPa, Poisson's ratio 0.13."]}, "run_times": {"this_calculation": ["The learned potential PET-OMat, finite-difference Hessian to precondition DFT's relaxation, 2 runs (2 atoms): 8 s each on 4 vCPUs (AMD EPYC).", "VASP, vdW-DF-cx relaxation in a fixed cell for the elastic constants, 2 runs (2 atoms, 9×9×9 k-mesh, 2 steps): 14 to 39 s each on 16 vCPUs (AMD EPYC).", "Together these used 15 vCPU-minutes."]}}